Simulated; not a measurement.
{"formula": "Hf2NbC3", "space_group": "P-3m1", "property": "shifts of the vibrations at Γ with pressure", "method": {"name": "harmonic modes at Γ, from force constants by perturbation theory in r²SCAN, in cells with 2% less and more volume, with the shape and atoms relaxed", "program": "The DFT code, with our own scripts for the modes and their slopes", "known_error": "In our only test on a metal, Sb, the slope was nearly twice the measured one, while in 14 insulators without moments, half of 62 measured slopes, all under 10 cm⁻¹ per GPa, were met within 0.4."}, "notes": ["A Grüneisen parameter is −d ln ν/d ln V, and a slope is that times the frequency over the bulk modulus, both at zero pressure and 0 K.", "In our tests, two codes' Grüneisen parameters differed by up to 0.15 for lines above 170 cm⁻¹, and mostly by up to 0.4 for those from 90 to 150, and none under 90 was compared. For a line near 90 cm⁻¹ that pressure softens fast, they were −5.9 and −4.4.", "In our tests on 20 non-magnetic metals in r²SCAN, 1.5 times the k-points along each axis changed the highest line's Grüneisen parameter by 3% or less in 18, and by 10 and 14% in the other two.", "The k-points can move a metal's low modes far: in our tests a denser mesh raised one by half in one metal, and made a large imaginary one real in another.", "The values leave out spin–orbit coupling."], "caution": "Some of these results are doubtful; see the notes after them.", "structure": {"cell": {"a": 3.24, "c": 7.945}, "sites": [["Hf", "2d", "1/3", "2/3", 0.3312], ["Nb", "1a", 0, 0, 0], ["C", "1b", 0, 0, 0.5], ["C", "2d", "1/3", "2/3", 0.8394]], "relaxed_in": "r²SCAN", "starting_structure": "a calculated one from the Open Quantum Materials Database"}, "values": {"highest_mode_slope_cm-1_per_GPa": 2.9, "highest_mode_gruneisen_parameter": 1.2, "least_gruneisen_parameter_of_modes_from_50_cm-1": 1.16, "modes": [{"frequency_cm-1": 116, "symmetry": "Eg", "allowed_in": "Raman", "gruneisen_parameter": 2.1, "slope_cm-1_per_GPa": 0.9, "kinetic_energy_and_motion": "Hf 99%"}, {"frequency_cm-1": 124, "symmetry": "Eu", "allowed_in": "infrared", "gruneisen_parameter": 3.0, "slope_cm-1_per_GPa": 1.4, "kinetic_energy_and_motion": "Nb 77%, Hf 22%"}, {"frequency_cm-1": 205, "symmetry": "A1g", "allowed_in": "Raman", "gruneisen_parameter": 1.2, "slope_cm-1_per_GPa": 0.9, "kinetic_energy_and_motion": "Hf 100%"}, {"frequency_cm-1": 228, "symmetry": "A2u", "allowed_in": "infrared", "gruneisen_parameter": 1.52, "slope_cm-1_per_GPa": 1.3, "kinetic_energy_and_motion": "Nb 73%, Hf 24%"}, {"frequency_cm-1": 490, "symmetry": "Eu", "allowed_in": "infrared", "gruneisen_parameter": 1.94, "slope_cm-1_per_GPa": 3.5, "kinetic_energy_and_motion": "C 93%; stretches Hf–C and Nb–C"}, {"frequency_cm-1": 524, "symmetry": "A2u", "allowed_in": "infrared", "gruneisen_parameter": 1.76, "slope_cm-1_per_GPa": 3.5, "kinetic_energy_and_motion": "C 90%; stretches Hf–C"}, {"frequency_cm-1": 532, "symmetry": "Eu", "allowed_in": "infrared", "gruneisen_parameter": 1.58, "slope_cm-1_per_GPa": 3.1, "kinetic_energy_and_motion": "C 99%; stretches Hf–C"}, {"frequency_cm-1": 548, "symmetry": "Eg", "allowed_in": "Raman", "gruneisen_parameter": 1.57, "slope_cm-1_per_GPa": 3.2, "kinetic_energy_and_motion": "C 99%"}, {"frequency_cm-1": 650, "symmetry": "A1g", "allowed_in": "Raman", "gruneisen_parameter": 1.16, "slope_cm-1_per_GPa": 2.8, "kinetic_energy_and_motion": "C 100%; stretches Hf–C and Nb–C"}, {"frequency_cm-1": 652, "symmetry": "A2u", "allowed_in": "infrared", "gruneisen_parameter": 1.2, "slope_cm-1_per_GPa": 2.9, "kinetic_energy_and_motion": "C 99%; stretches Hf–C"}], "bulk_modulus_GPa": 268, "percent_change_of_axes_for_1_percent_of_volume": {"a": 0.33, "c": 0.33}}, "ground_state": {"method": "r²SCAN", "program": "dft", "energy_above_hull_meV_per_atom": 0, "magnetic_order": "none"}, "notes_on_the_results": {"notes": ["If it's really a metal, free electrons largely hide the infrared lines.", "A separate calculation of its harmonic spectrum, by frozen waves, found no imaginary mode at its own wavevectors."]}, "run_times": {"this_property": ["r²SCAN relaxation in a fixed cell, 5 runs (6 atoms, 1,125 k-points): from 8 s (1 step) to 16 s (3 steps) on 16 vCPUs (Intel Xeon), summing to 53 s.", "r²SCAN DFPT Γ-point phonons with their ground state, 3 runs (6 atoms, 1,125 k-points): 3.2 to 5.5 min each on 16 vCPUs (Intel Xeon), summing to 12 min.", "Together these used 3.5 vCPU-hours."]}}